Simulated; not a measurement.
{"formula": "Ra2B5O9I", "space_group": "Pnn2", "property": "point defect", "of": {"defect": "interstitial O"}, "method": {"name": "DD-RSH-CAM supercell at one k-point, with the atoms held where r²SCAN left them after a search in PBEsol, and corrected for its size", "program": "VASP 6.6.1, with our DFT code for the band gap and the permittivities, and pydefect 0.10.1 for the correction", "known_error": "This sort of defect wasn't checked systematically, but donors' levels deeper than 0.1 eV were 0.4 eV from measured ones on average, and anion vacancies' 0.2 eV."}, "notes": ["Charges from +2 to −2 were calculated, in a supercell of 136 atoms whose images lie 13.5 Å apart. There, at one mean-value k-point, away from Γ, VASP relaxed 16 defect structures with PBEsol, and then, with r²SCAN, the best at each charge that the defect held. A relaxation stops, often at its first step in the second functional, once it is predicted to gain under 4 meV more in the first or 8 meV in the second, and that gain is counted. One that runs out of steps may have up to 50 meV left. The size correction (after Kumagai and Oba) uses a static permittivity of 6.8 to 7.4 by axis.", "Only its likeliest places were calculated, so a lower one may have been missed. Only the nearest neighbours are listed, so longer bonds may be left out.", "In our tests on nine oxides of Zn, Cd or main-group metals, DD-RSH-CAM's gap was always wider than the measured one, by 0.7 eV on average. So this gap may be too wide, and levels may lie nearer one edge or both than is given.", "The remaining notes are on the crystal's structure and ground state.", "Nearly all the compounds of Ra from which the hull is built are copies of like elements' compounds, so a missing competing phase is likelier than usual.", "The gap in r²SCAN is typically 20 to 30% too narrow, by our tests.", "With spin–orbit coupling a gap in r²SCAN is usually too narrow, so it needn't be nearer the real one than the gap without."], "caution": "Some of these results are doubtful; see the notes after them.", "structure": {"cell": {"a": 12.027, "b": 11.881, "c": 6.745}, "sites": [["Ra", "4c", 0.0218, 0.2125, 0], ["Ra", "4c", 0.2235, 0.5451, 0.1549], ["B", "4c", 0.0477, 0.7324, 0.4697], ["B", "4c", 0.1763, 0.2963, 0.5], ["B", "4c", 0.216, 0.7156, 0.6782], ["B", "4c", 0.232, 0.8121, 0.3431], ["B", "4c", 0.2571, 0.9851, 0.1334], ["O", "4c", 0.062, 0.2763, 0.418], ["O", "4c", 0.0923, 0.7193, 0.654], ["O", "4c", 0.1212, 0.7542, 0.3134], ["O", "4c", 0.1851, 0.2625, 0.7092], ["O", "4c", 0.1997, 0.4193, 0.4837], ["O", "4c", 0.2168, 0.9342, 0.3009], ["O", "4c", 0.2417, 0.7301, 0.8853], ["O", "4c", 0.2432, 0.0989, 0.0977], ["O", "4c", 0.2326, 0.3, 0.0496], ["I", "2a", 0, 0, 0.6393], ["I", "2b", 0, 0.5, -0.1325]], "relaxed_in": "r²SCAN", "starting_structure": "a guess, made by putting other elements into a known structure and scaling its cell"}, "values": {"host_band_gap_eV": 6.84, "stable_charges": null, "transition_levels": [{"charges": "+2/0", "above_valence_band_eV": null, "below_conduction_band_eV": null}, {"charges": "0/-2", "above_valence_band_eV": 3.5, "below_conduction_band_eV": 3.34}]}, "ground_state": {"method": "r²SCAN", "program": "our DFT code", "energy_above_hull_meV_per_atom": 8, "magnetic_order": "none"}, "notes_on_the_results": {"notes": ["VASP then ran DD-RSH-CAM on five of the defect's structures and on the perfect cell, with the atoms held. Those are the states that were stable in r²SCAN or might become so, and the hybrid hasn't tested any other charge. The valence-band top is the perfect cell's highest level, moved by r²SCAN's step from its k-point to the true top, and the gap of 6.8 eV is DD-RSH-CAM's by our DFT code. These values leave out spin–orbit coupling, which narrows the ground state's gap by 0.15 eV. DD-RSH-CAM's share of exact exchange falls from 100% at short range to 32% at long range, which is the inverse of the crystal's electronic permittivity, and is half way between at 0.4 Å.", "The study in r²SCAN has these doubts. At a charge of +2, but for the move of the valence-band top to HSE06's, holes are bound hardly more deeply than in the perfect crystal, if at all, and may lie on the host. So that charge isn't counted. Whether a charge more positive than 0 is stable isn't known, since that turns on an energy that this method can't give. The hybrid ran only on its structures, so a level beside a charge of +2 isn't settled here either.", "As the Fermi level rises through the gap, the defect's charge seems to go from +2 to 0, then −2. (+2/0) isn't settled, and came out 1.28 eV above the valence-band top and 5.56 eV below the conduction-band bottom. It takes more than one electron at once (negative U), and there the charge +1 lies 0.33 eV higher. (0/−2) lies 3.50 eV above the valence-band top and 3.34 eV below the conduction-band bottom. It takes more than one electron at once (negative U), and there the charge −1 lies 0.32 eV higher.", "Counting from the valence-band top, the study from r²SCAN's energies, in HSE06's gap of 5.3 eV, has (+2/0) at 0.52 eV; (0/−2) at 2.55 eV. That puts (+2/0) 4.83 eV and (0/−2) 2.80 eV below HSE06's conduction-band bottom. Not all of that study's levels are settled.", "At a charge of −2, it has 1 B at 1.44 Å, and one I atom has moved 0.7 Å away from it. At a charge of 0, it has 1 I at 1.96 Å. At a charge of +2, it has 1 I at 1.86 Å, and one I atom has moved 1.3 Å away from it.", "At a charge of +1, DD-RSH-CAM leaves a force of 1.5 eV/Å, net of any in the perfect cell, on an atom of a localised state that misses being stable by 0.33 eV, so that state might gain up to some tenths of an eV by relaxing.", "The remaining notes are on the crystal's structure and ground state.", "The crystal's relaxation moved far from the starting structure.", "The ground state's band edges weren't searched for again with spin–orbit coupling, so its gap with that may be too wide."]}, "run_times": {"this_property": ["Our DFT code, r²SCAN DFPT permittivity and Born charges with their ground state (68 atoms, 12 k-points, 96-point k-mesh for the field's response in a reduced basis): 9.2 min on 16 vCPUs (AMD EPYC).", "Our DFT code, RPA@r²SCAN dielectric matrix at one q-point with its ground state (68 atoms, 2 k-points, 4,020 empty bands, 100 eV screening cutoff): 14 min on 16 vCPUs (Intel Xeon).", "Our DFT code, DD-RSH-CAM single point (68 atoms, 4 k-points): 4.4 min on 32 vCPUs (Intel Xeon).", "Our DFT code, DD-RSH-CAM's screened stand-in single point with band energies (68 atoms, 4 k-points, bands at 1 k-point): 8.0 min on 32 vCPUs (Intel Xeon).", "Our DFT code, r²SCAN single point (68 atoms, 12 k-points): 42 s on 16 vCPUs (Intel Xeon).", "Our DFT code, HSE06 single point with band energies (68 atoms, 4 k-points, bands at 1 k-point): 6.4 min on 32 vCPUs (Intel Xeon).", "Our DFT code, r²SCAN single point with band energies (68 atoms, 45 k-points, bands at 4 k-points): 2.2 min on 16 vCPUs (Intel Xeon).", "Our DFT code, r²SCAN DFPT Γ-point phonons, permittivity and Born charges with their ground state (68 atoms, 12 k-points, 96-point k-mesh for the field's response in a reduced basis): 90 min on 32 vCPUs (Intel Xeon).", "pydefect, finite-size charge corrections, 21 runs: 2 to 3 s each on 4 vCPUs, summing to 46 s.", "Its runs, timed or not, include those on the perfect crystal, and the semilocal search for the defect's structures."]}}